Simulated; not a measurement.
{"formula": "C", "crystal": "diamond", "space_group": "Fd-3m", "property": "how much a point defect lowers the lattice thermal conductivity", "of": {"defect": "Fe on C's site", "site": "8a (0.125, 0.125, 0.125)", "charge": 1, "unpaired_electrons": 1, "guest's_distance_from_that_site_in_r²SCAN_Å": 0.0, "masses_amu": {"Fe": 55.8, "C": 12.0}, "1e20_per_cm3_as_percent_of_the_atoms": 0.056}, "series": ["Defects on C's site in diamond, at a charge of +1, as scatterers of heat", "Fe on C's site in diamond, at each charge, as a scatterer of heat", "Fe on C's site in different crystals, at a charge of +1, as a scatterer of heat"], "method": {"programs": "VASP 6.6.1 for the forces, phono3py 4.13 for three-phonon scattering and the Boltzmann equation, FourPhonon 1.3 for four-phonon scattering, and our own scripts for the sum over the three lowest branches, isotope scattering (by Tamura's formula), relaxations, force constants and T-matrix", "steps": ["The defect's spin and starting structure were taken from a separate search of ours in VASP, among several structures. By that search's energies in r²SCAN, set against HSE06's band edges, this is its stable charge for Fermi levels from 0 to 0.5 eV above the valence-band top, in a gap of 5.3 eV.", "It was relaxed in r²SCAN in supercells of 64 and 216 sites, and from r²SCAN's structure in HSE06 and in PBEsol in 64, each at that method's own lattice constants, in a uniform background charge, with its spin held. Since one k-point can distort a defect in the small supercell, r²SCAN relaxed it there with 4 symmetric ones, and the force that one alone then leaves was taken out of the other two methods' relaxations. Its distances and stretching constants are given for the large supercell in r²SCAN, and for the small one in the other two.", "In each of those, force constants were calculated for the guest and its first neighbours, and for any far-moved or spin-bearing atoms and their neighbours, by moves of ±0.02 Å, with symmetry used for equivalent atoms. In r²SCAN's small supercell that was done for the nearest 17 atoms, out to about the second neighbours, and every method takes the outer ones' part from there. HSE06 and PBEsol take the change from the small supercell to the large one from r²SCAN. Further out, to about 7 Å, the change in the force constants comes from the defect's strain and the pure crystal's third-order constants.", "Each phonon's rate of scattering is the T-matrix's, which holds to all orders for one defect in an endless crystal (after Mingo and others, 2010). It's averaged over the defect's orientations, multiplied by the concentration, and added to the phonon's other rates. A rate that is given for a frequency is a weighted mean over the phonons within about 12% of it, each scaled to it as the fourth power (or within about 20% and as the square, for the pure crystal's). So near a sharp resonance it can be far from the rate at that very frequency. Mass and bonds interfere, so their separate parts don't add up to the whole. A resonance here is a frequency at which one scattering channel's phase shift rises through an odd multiple of π/2, where that channel scatters as strongly as it can. It may be sharp or very broad, and is counted only if the shift goes on by at least 0.1π before it falls back. The shifts are found with the crystal's spectrum smoothed over about 0.2% of its highest frequency, so a resonance that needs a sharper feature of that spectrum, such as a flat band's edge, isn't counted. In 200 tests on coarser grids of frequencies and wavevectors, 96% gave the same result within 3%. In the others the lowest resonance moved by up to 60%, or was found on only one grid.", "The pure crystal was relaxed in each method, at 0 K and with no thermal expansion. HSE06's was relaxed in r²SCAN with the hybrid's change in the forces and stress added, as found in a supercell of 64 atoms.", "Its harmonic force constants come from moving each atom by ±0.02 Å, in r²SCAN in a supercell of 216 atoms. HSE06's and PBEsol's are those, plus the method's own difference from r²SCAN in 64 atoms. Each supercell has one k-point, away from Γ, and a cutoff of 420 eV.", "Its third- and fourth-order constants were fitted to the forces in small, randomly shaken supercells, in r²SCAN and in PBEsol. HSE06 has no fit of its own. It takes r²SCAN's, with the third order multiplied by 1.06, the ratio of the two methods' cubic forces in one shaken supercell.", "The conductivity is the lattice's alone, with three-phonon, four-phonon and natural isotope scattering, and is a mean over directions unless one is named. Relaxation times were summed over a mesh of 29,791 wavevectors, except in the three lowest branches, which our own script summed over 6,000 distinct ones that crowd towards Γ. There the three- and four-phonon rates are interpolated, with the three-phonon ones near Γ calculated on meshes two and four times as fine. For longer waves than were calculated, both are taken to fall as the square of the frequency. What the full solution of the Boltzmann equation adds to the relaxation times' result was taken from a mesh of 9,261 wavevectors, and the tunnelling between branches was added."], "known_error": "This method missed our pass mark against measurements at 300 K. For 11 impurities that give few free carriers, r²SCAN's added thermal resistivity is typically off by a factor of 1.6, either way, where the mark was 1.5. The worst three are off by 2.5 to 3, and the conductivity itself typically by 22%. Of 21 pairs of their samples that differ clearly, 15 are in the right order. A twelfth impurity gave no result. It's much worse for dopants that give free carriers. For five in Si, 3C-SiC and GaN, the measured added resistivity is typically four times r²SCAN's, and can be far more, probably because the carriers' own scattering is left out. So these values aren't those of a crystal with that many free carriers. The change in the force constants is cut off beyond the nearest atoms, in every method alike. Against r²SCAN's own forces for a frozen sound wave, on ten dopants, that put the bonds' part of the scattering off by about 10% in the middle of the acoustic band, and by a typical factor of 1.5 (2.7 at worst) at the lowest frequencies tested, either way. Against published calculations of 12 defects, r²SCAN's added resistivity is within 40% for nine. For three shallow dopants it's about two to four times smaller than theirs, which we haven't explained."}, "results": {"r²SCAN": {"mean_conductivity_at_300_K_without_free_carriers_W_per_m_K": {"pure": 2250, "1e17 per cm³": 2230, "1e18 per cm³": 2090, "1e19 per cm³": 1500, "1e20 per cm³": 572, "1e21 per cm³": 172}, "defects_per_cm3_that_lower_it_by": {"a tenth": 1.6e+18, "half": 2.4e+19}, "with_1e20_defects_per_cm3": {"fall_at_300_K_percent": 75, "added_thermal_resistivity_at_300_K_m_K_per_kW": 1.3, "conductivity_at_300_K_with_part_of_the_scattering_W_per_m_K": {"the change of mass alone": 625, "the change of the bonds alone": 762}, "other_conductivities_W_per_m_K": {"at 200 K": {"pure": 4770, "with_defects": 910}, "at 400 K": {"pure": 1540, "with_defects": 505}, "at 600 K": {"pure": 964, "with_defects": 436}, "with boundaries that limit free paths to 20 nm, at 300 K": {"pure": 77.9, "with_defects": 63.7}, "with boundaries that limit free paths to 100 nm, at 300 K": {"pure": 314, "with_defects": 175}, "with boundaries that limit free paths to 1000 nm, at 300 K": {"pure": 1220, "with_defects": 339}}, "below_which_half_of_the_heat_is_carried_by_relaxation_times_at_300_K": {"frequency_THz": {"pure": 14}, "free_path_nm": {"pure": 500}}, "mean_scattering_rates_of_phonons_at_300_K_per_ns": {"4 THz": {"by_their_mass_alone": 0.71, "in_the_pure_crystal": 4.3}, "6 THz": {"by_their_mass_alone": 5.3, "in_the_pure_crystal": 8.7}, "8 THz": {"by_their_mass_alone": 33, "in_the_pure_crystal": 13}, "12 THz": {"by_their_mass_alone": 370, "in_the_pure_crystal": 19}, "16 THz": {"by_their_mass_alone": 90, "in_the_pure_crystal": 21}, "24 THz": {"by_their_mass_alone": 74, "in_the_pure_crystal": 40}}}, "lowest_resonance": {"frequency_THz": 7.3}, "the_guest's_neighbours": [{"to": "4 C", "distance_Å": 1.75, "stretching_constant_eV_per_Å2": 26.1}], "C's_neighbours_in_the_pure_crystal": [{"to": "4 C", "distance_Å": 1.54, "stretching_constant_eV_per_Å2": 13.8}], "principal_stiffnesses_against_moving_that_atom_alone_eV_per_Å2": {"Fe": [37.0, 37.0, 37.0], "C in the pure crystal": [46.2, 46.2, 46.2]}}, "HSE06": {"no_result": "No steady minimum was found in HSE06, in the small supercell. The last of the 3 structures whose force constants were calculated had another state of the electrons when it was calculated again from fresh orbitals. "}, "PBEsol": {"no_result": "Relaxed in PBEsol, in the small supercell, its highest filled level reaches the lowest empty one of that spin. Its vibrations would then mix those levels, which force constants don't describe."}}, "structure": {"host": {"cell_in_Å": {"r²SCAN": {"a": 3.561}, "HSE06": {"a": 3.543}, "PBEsol": {"a": 3.555}}, "sites_in_r²SCAN": [["C", "8a", 0.125, 0.125, 0.125]], "origin_choice": 2, "starting_structure": "a measured one from the Crystallography Open Database"}, "the_guest's_place_in_r²SCAN_as_fractions_of_the_cell": [0.125, 0.125, 0.125], "nearby_atoms_in_r²SCAN_in_Å_from_the_guest_with_x_along_a_and_y_in_the_plane_of_a_and_b": [["Fe", 0.0, 0.0, 0.0], ["C", 1.01, -1.01, 1.01], ["C", 1.01, 1.01, -1.01], ["C", -1.01, 1.01, 1.01], ["C", -1.01, -1.01, -1.01], ["C", 0.0, 1.81, 1.81], ["C", 0.0, -1.81, -1.81], ["C", -1.81, -1.81, 0.0], ["C", -1.81, 0.0, 1.81], ["C", 1.81, 1.81, 0.0], ["C", 1.81, 0.0, -1.81], ["C", 0.0, 1.81, -1.81], ["C", -1.81, 0.0, -1.81], ["C", -1.81, 1.81, 0.0], ["C", 0.0, -1.81, 1.81], ["C", 1.81, -1.81, 0.0], ["C", 1.81, 0.0, 1.81]]}, "notes": {"on all the methods": ["These values are for this defect alone, spread at random, with no clusters or precipitates. The higher concentrations may be far more than the crystal can dissolve.", "A charged defect comes with free carriers or with other defects that balance its charge, and their own scattering is left out, as is any heat that carriers conduct. For a shallow dopant, the free carriers can scatter more than the dopant does.", "Scattering by the defect's spin, or by its hopping between equivalent distortions, is left out.", "Spin–orbit coupling is left out.", "In r²SCAN, the added resistivity at 1e20 per cm³ changes by 1% without the finest mesh of wavevectors, by relaxation times, and by 1.9% if the second neighbours' own force constants come from the strain alone.", "In the small supercell, one k-point leaves a force of up to 0.39 eV/Å in r²SCAN on the structure that was relaxed with several. So the defect feels its periodic images strongly there, and the other methods' differences from r²SCAN are less sure.", "The pure crystal's own force constants and scattering rates were calculated once beforehand, in 65 core-hours, which the runs below leave out.", "VASP prints its BRMIX warning once in a charged cell's first, rough run, since that starts from neutral atoms' density. That one is harmless."], "on r²SCAN": ["Left free, it lost some of the symmetry of r²SCAN's structure in the small supercell, but gained only 9 meV by that. The single k-point lacks that symmetry too and is the likely cause, so it was relaxed again with the symmetry held, and that is the structure used."]}, "run_times": ["r²SCAN relaxation in VASP, 3 runs (64 to 216 atoms): 266 to 747 s each on 32 vCPUs (AMD EPYC, Intel Xeon).", "r²SCAN relaxation in VASP (64 atoms): 381 s on 16 vCPUs (AMD EPYC).", "r²SCAN force constants in VASP, 3 runs (64 atoms): 381 to 1,928 s each on 16 vCPUs (Intel Xeon).", "the change in the force constants, and the supercell's stability, 3 runs: 1 to 3 s each on 4 vCPUs (AMD EPYC, Intel Xeon).", "r²SCAN force constants in VASP, 2 runs (216 atoms): 989 to 1,396 s each on 32 vCPUs (AMD EPYC, Intel Xeon).", "the T-matrix, and the Boltzmann equation in phono3py: 306 s on 16 vCPUs (AMD EPYC).", "the scattering's phase shifts, for any resonances: 112 s on 16 vCPUs (AMD EPYC).", "HSE06 relaxation in VASP, 3 runs (64 atoms): 146 to 303 s each on 16 vCPUs (AMD EPYC, Intel Xeon).", "HSE06 single point, with the orbitals' phases, in VASP, 2 runs (64 atoms): 225 to 239 s each on 16 vCPUs (AMD EPYC).", "HSE06 force constants in VASP, 2 runs (64 atoms): 8,360 to 9,300 s each on 16 vCPUs (AMD EPYC, Intel Xeon).", "PBEsol relaxation in VASP, 2 runs (64 atoms): 246 to 308 s each on 16 vCPUs (AMD EPYC, Intel Xeon)."]}